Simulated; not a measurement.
{"material": "LaOs₂ on c-BN(001)", "family": "contacts to nitride semiconductors", "design": {"semiconductor": "c-BN", "face": "(001)", "contact": "LaOs2"}, "name": "LaOs₂ on c-BN(001)", "semiconductor": "c-BN", "semiconductor_face": "(001)", "contact": "LaOs2", "contact_structure": "relaxed from COD 1537874", "contact_space_group": "Fd-3m", "spin": "none, so any magnetic order is left out", "terminating_element": null, "segregated_element": null, "method": "Periodic cells of alternating semiconductor and contact, each with two interfaces and its own orientation of the contact, which takes the strain. The learned potential PET-MAD chose each cell's endings and arrangement. Our DFT code then relaxed all but the semiconductor's middle in r²SCAN (PAW, 480 eV). A barrier joins r²SCAN's Fermi level to the bulk's HSE06 band edges through the electrostatic potential in that middle, with spin–orbit coupling in the valence edge. It and the interface energy are means of the cell's two interfaces. The interface energy is against the bulk semiconductor and the strained contact, whose strain energy is the learned potential's, at the chemical potentials given, which are in the middle of any range that is left free, and against the pure element for any added atoms. That with no reservoir has each cell at the potentials that favour it least, of those that the two crystals allow. A relaxation has settled once its forces are under 0.12 eV/Å and the next step promises under 0.03 eV, or once they are under 0.35 eV/Å and two steps have gained under 0.03 eV.", "check_against_measurements": {"summary": "This method failed its comparison with measurements on such contacts. Against published electron barriers of 13 contacts on GaN and AlN, it was 1.16 eV off (root mean square), though studies of n-type and p-type layers differ by more than that among themselves. Within one study, the difference between two contacts was 1.00 eV off, which is worse than the 0.42 eV of predicting none. AlGaN₂, BN, most compounds and interface energies are unchecked. That comparison came before the search was made to favour stoichiometric faces, and a rerun of most of its cases was still worse than predicting none. The calculated gaps of GaN and AlN are 3.15 and 5.61 eV, against a measured 3.43 (Liu et al., MRS Proceedings) and 6.02 (Physical Review B 82, 075208, 2010). So these values are this method's, and aren't known to be a real contact's.", "properties": {}}, "notes": ["with one cell, the barrier is that of the arrangement found, and another search could give a different one", "every interface is clean and at 0 K; the search lets the outer 3 to 4 Å of each crystal mix, which for a reactive metal can take up most or all of the contact, as that may be only 11 Å thick", "the search is short and can miss the lowest arrangement, and the barriers have no image lowering or band bending", "the k-mesh is shifted to leave out the zone's centre, so states at a band's very edge aren't sampled; a negative barrier means that the Fermi level lies in the band, and its size is rough", "VASP supplied the band edges' small steps from the k-mesh to the true extrema, and the spin–orbit shift", "in choosing the cells, any more or less N than a stoichiometric face has was priced at whichever end of the semiconductor's range of chemical potentials favours it least"], "caution": "Some of these results are doubtful; see the notes after them.", "electron_barrier_eV": 4.23, "hole_barrier_eV": 1.55, "hse06_band_gap_eV": 5.78, "interface_energy_J_per_m2": 2.25, "interface_energy_with_no_reservoir_J_per_m2": 2.59, "values_are": "means over the cells", "cells_without_a_result": 0, "barrier_standard_error_eV": 0.27, "barrier_standard_error_is": "from the 0.27 eV by which such a contact's cells usually scatter", "chemical_potentials_against_the_elements_eV": {"B": -1.32, "N": -1.32, "La": -0.05, "Os": -0.02}, "cells": [{"contact_face": "(100)", "contact_strains_percent": [4.6, 4.6], "area_angstrom2": 32.6, "formula": "B51La7N52Os12", "electron_barrier_eV": 4.23, "hole_barrier_eV": 1.55, "interface_energy_J_per_m2": 2.25, "k_mesh": [6, 6, 1], "largest_force_eV_per_angstrom": 0.672, "relaxation_settled": false, "thickest_mixed_layer_angstrom": 0.6, "contact_atoms": 19, "contact_atoms_over_3.6_angstrom_from_the_semiconductors": 11, "structure_from_the_learned_potential": {"lattice_angstrom": [[2.555, 5.11, 0.0], [-5.11, 2.555, 0.0], [-2.506, -0.083, 31.103]], "species": ["Os", "Os", "La", "Os", "Os", "N", "La", "B", "B", "B", "N", "N", "N", "N", "N", "B", "B", "B", "B", "B", "N", "N", "N", "N", "N", "B", "B", "B", "B", "B", "N", "N", "N", "N", "N", "B", "B", "B", "B", "B", "N", "N", "N", "N", "N", "B", "B", "B", "B", "B", "N", "N", "N", "N", "N", "B", "B", "B", "B", "B", "N", "N", "N", "N", "N", "B", "B", "B", "B", "B", "N", "N", "N", "N", "N", "B", "B", "B", "B", "B", "N", "N", "N", "N", "N", "B", "B", "B", "B", "B", "N", "N", "N", "N", "N", "B", "B", "B", "B", "B", "N", "N", "N", "N", "N", "B", "B", "B", "La", "N", "Os", "Os", "La", "Os", "Os", "La", "Os", "Os", "La", "Os", "Os", "La"], "cartesian_positions_angstrom": [[-2.188, 2.37, -12.825], [-0.64, 5.198, -12.743], [2.422, 4.986, -11.748], [-2.368, 4.163, -11.067], [0.065, 3.381, -10.776], [-4.304, 4.082, -10.264], [-2.504, 1.272, -9.722], [-1.231, 3.828, -8.969], [1.087, 3.788, -8.94], [-3.894, 3.887, -8.907], [1.276, 4.999, -8.14], [-3.823, 2.657, -8.134], [-1.272, 5.059, -8.119], [-3.817, 5.124, -8.095], [-1.292, 2.614, -8.091], [-2.558, 7.647, -7.276], [-2.56, 2.589, -7.217], [-0.006, 5.085, -7.222], [-2.513, 5.122, -7.215], [-0.054, 2.543, -7.191], [-0.003, 6.388, -6.327], [-0.021, 1.262, -6.324], [-2.527, 6.39, -6.324], [0.006, 3.822, -6.286], [-2.557, 3.848, -6.287], [-1.281, 1.27, -5.422], [1.294, 3.828, -5.414], [-1.272, 6.383, -5.42], [-3.84, 3.831, -5.417], [-1.279, 3.834, -5.394], [1.282, 5.107, -4.514], [-1.277, 2.546, -4.514], [-3.828, 5.106, -4.512], [-3.833, 2.549, -4.516], [-1.274, 5.114, -4.506], [0.002, 5.108, -3.61], [-2.551, 2.556, -3.613], [-2.55, 5.109, -3.607], [0.003, 0.001, -3.613], [0.001, 2.555, -3.614], [0.0, 6.387, -2.71], [-2.555, 3.832, -2.71], [-2.555, 6.387, -2.71], [0.0, 1.278, -2.71], [0.0, 3.832, -2.71], [1.278, 3.832, -1.807], [-1.278, 1.278, -1.807], [-1.278, 3.832, -1.807], [-1.278, 6.387, -1.807], [-3.832, 3.832, -1.807], [1.278, 5.11, -0.903], [-1.278, 2.555, -0.903], [-1.278, 5.11, -0.903], [-3.832, 2.555, -0.903], [-3.832, 5.11, -0.903], [-2.555, 5.11, 0.0], [0.0, 0.0, 0.0], [0.0, 2.555, 0.0], [0.0, 5.11, 0.0], [-2.555, 2.555, 0.0], [-2.555, 6.387, 0.903], [0.0, 1.278, 0.903], [0.0, 3.832, 0.903], [0.0, 6.387, 0.903], [-2.555, 3.832, 0.903], [-1.278, 3.832, 1.807], [-1.278, 6.387, 1.807], [-3.832, 3.832, 1.807], [1.278, 3.832, 1.807], [-1.278, 1.278, 1.807], [-1.278, 5.11, 2.71], [-3.832, 2.555, 2.71], [-3.832, 5.11, 2.71], [1.278, 5.11, 2.71], [-1.278, 2.555, 2.71], [0.001, 2.558, 3.616], [0.001, 5.113, 3.612], [-2.555, 2.554, 3.611], [-2.553, 5.106, 3.613], [0.0, 0.002, 3.608], [-2.554, 3.826, 4.508], [-2.556, 6.389, 4.512], [-0.006, 1.277, 4.509], [-0.004, 3.838, 4.516], [-0.005, 6.388, 4.519], [-3.831, 3.836, 5.4], [-1.283, 6.38, 5.424], [1.277, 3.844, 5.422], [-1.281, 3.828, 5.424], [-1.28, 1.282, 5.426], [-3.842, 2.555, 6.296], [-3.822, 5.115, 6.291], [-1.28, 5.088, 6.324], [1.271, 5.132, 6.332], [-1.275, 2.555, 6.332], [-0.01, 0.05, 7.203], [-2.542, 5.064, 7.225], [-2.574, 2.558, 7.228], [0.031, 2.555, 7.229], [-0.019, 5.101, 7.28], [0.065, 1.289, 8.099], [-2.553, 6.371, 8.103], [-2.609, 3.813, 8.121], [0.088, 3.811, 8.142], [-0.119, 6.384, 8.14], [1.317, 3.878, 8.922], [-1.328, 6.556, 8.94], [-3.832, 3.803, 8.981], [-1.292, 2.484, 9.756], [1.504, 4.346, 10.266], [-4.293, 2.469, 10.763], [-3.478, 4.963, 10.962], [-0.156, 5.212, 11.851], [0.024, 1.958, 12.828], [-2.71, 3.249, 12.83], [-2.656, 6.481, 13.779], [-2.019, 1.301, 14.633], [-0.846, 3.685, 14.542], [-3.942, 3.852, 15.64], [1.112, 4.484, 16.498], [-1.174, 5.579, 16.432], [-1.404, 2.482, 17.421]]}, "structure_relaxed_in_r2scan": {"lattice_angstrom": [[2.555, 5.11, 0.0], [-5.11, 2.555, 0.0], [-2.63, 0.068, 31.091]], "species": ["Os", "Os", "La", "Os", "Os", "N", "La", "B", "B", "B", "N", "N", "N", "N", "N", "B", "B", "B", "B", "B", "N", "N", "N", "N", "N", "B", "B", "B", "B", "B", "N", "N", "N", "N", "N", "B", "B", "B", "B", "B", "N", "N", "N", "N", "N", "B", "B", "B", "B", "B", "N", "N", "N", "N", "N", "B", "B", "B", "B", "B", "N", "N", "N", "N", "N", "B", "B", "B", "B", "B", "N", "N", "N", "N", "N", "B", "B", "B", "B", "B", "N", "N", "N", "N", "N", "B", "B", "B", "B", "B", "N", "N", "N", "N", "N", "B", "B", "B", "B", "B", "N", "N", "N", "N", "N", "B", "B", "B", "La", "N", "Os", "Os", "La", "Os", "Os", "La", "Os", "Os", "La", "Os", "Os", "La"], "cartesian_positions_angstrom": [[-1.975, 2.548, -12.837], [-0.62, 5.176, -12.801], [2.462, 5.088, -11.881], [-2.337, 4.205, -11.128], [0.05, 3.358, -10.79], [-4.204, 4.089, -10.287], [-2.529, 1.285, -9.729], [-1.162, 3.803, -8.934], [1.09, 3.792, -8.936], [-3.904, 3.888, -8.892], [1.274, 5.009, -8.158], [-3.836, 2.641, -8.155], [-1.266, 5.04, -8.137], [-3.808, 5.121, -8.104], [-1.283, 2.598, -8.103], [-2.564, 7.651, -7.269], [-2.564, 2.601, -7.225], [0.004, 5.1, -7.216], [-2.512, 5.119, -7.217], [-0.038, 2.551, -7.195], [-0.001, 6.406, -6.344], [-0.011, 1.281, -6.327], [-2.536, 6.388, -6.324], [-0.003, 3.829, -6.3], [-2.562, 3.847, -6.299], [-1.284, 1.282, -5.425], [1.278, 3.838, -5.413], [-1.269, 6.398, -5.423], [-3.835, 3.841, -5.409], [-1.284, 3.847, -5.407], [1.273, 5.118, -4.515], [-1.285, 2.567, -4.516], [-3.831, 5.118, -4.509], [-3.84, 2.562, -4.514], [-1.274, 5.12, -4.511], [-0.003, 5.112, -3.61], [-2.561, 2.553, -3.615], [-2.552, 5.111, -3.612], [-0.006, -0.0, -3.614], [-0.003, 2.555, -3.615], [0.0, 6.387, -2.71], [-2.555, 3.832, -2.71], [-2.555, 6.387, -2.71], [0.0, 1.278, -2.71], [0.0, 3.832, -2.71], [1.278, 3.832, -1.807], [-1.278, 1.278, -1.807], [-1.278, 3.832, -1.807], [-1.278, 6.387, -1.807], [-3.832, 3.832, -1.807], [1.278, 5.11, -0.903], [-1.278, 2.555, -0.903], [-1.278, 5.11, -0.903], [-3.832, 2.555, -0.903], [-3.832, 5.11, -0.903], [-2.555, 5.11, 0.0], [0.0, 0.0, 0.0], [0.0, 2.555, 0.0], [0.0, 5.11, 0.0], [-2.555, 2.555, 0.0], [-2.555, 6.387, 0.903], [0.0, 1.278, 0.903], [0.0, 3.832, 0.903], [0.0, 6.387, 0.903], [-2.555, 3.832, 0.903], [-1.278, 3.832, 1.807], [-1.278, 6.387, 1.807], [-3.832, 3.832, 1.807], [1.278, 3.832, 1.807], [-1.278, 1.278, 1.807], [-1.278, 5.11, 2.71], [-3.832, 2.555, 2.71], [-3.832, 5.11, 2.71], [1.278, 5.11, 2.71], [-1.278, 2.555, 2.71], [0.0, 2.563, 3.616], [0.001, 5.114, 3.616], [-2.554, 2.55, 3.612], [-2.555, 5.104, 3.611], [-0.0, 0.014, 3.611], [-2.54, 3.825, 4.509], [-2.542, 6.392, 4.495], [0.008, 1.288, 4.514], [0.004, 3.84, 4.522], [-0.004, 6.387, 4.521], [-3.82, 3.828, 5.4], [-1.282, 6.377, 5.42], [1.295, 3.838, 5.405], [-1.27, 3.822, 5.429], [-1.277, 1.289, 5.415], [-3.842, 2.55, 6.306], [-3.82, 5.112, 6.284], [-1.274, 5.083, 6.334], [1.254, 5.129, 6.317], [-1.267, 2.553, 6.346], [-0.024, 0.04, 7.185], [-2.554, 5.079, 7.21], [-2.571, 2.563, 7.223], [0.048, 2.548, 7.22], [-0.018, 5.117, 7.28], [0.039, 1.274, 8.109], [-2.549, 6.366, 8.105], [-2.62, 3.84, 8.14], [0.085, 3.823, 8.148], [-0.107, 6.396, 8.151], [1.326, 3.909, 8.893], [-1.321, 6.584, 8.934], [-3.86, 3.72, 8.932], [-1.271, 2.522, 9.727], [1.525, 4.244, 10.281], [-4.292, 2.505, 10.79], [-3.454, 4.92, 11.109], [-0.078, 5.238, 11.859], [0.001, 1.977, 12.763], [-2.464, 3.216, 12.895], [-2.61, 6.512, 13.75], [-1.958, 1.31, 14.714], [-0.763, 3.855, 14.605], [-3.896, 3.98, 15.55], [1.334, 4.528, 16.517], [-1.241, 5.833, 16.303], [-1.363, 2.7, 17.333]]}}], "notes_on_the_results": {"notes": ["the relaxation of cell 1 stopped before it had settled, so those values aren't a fully relaxed interface's", "the search could add or remove atoms at the chemical potentials given, as if from a reservoir, and the interface energy includes what that gained; had the two crystals been their only source, with pure elements left over, the same cells would give 2.59 J/m², or less if those elements reacted in turn"]}, "run_times": ["structure search with the learned potential PET-MAD, 3 runs (96 to 134 atoms): 477 to 1,033 s each on 16 vCPUs (AMD EPYC, Intel Xeon).", "r²SCAN relaxation in our DFT code (122 atoms): 179 s on 16 vCPUs (Intel Xeon).", "r²SCAN single point in our DFT code (122 atoms): 439 s on 16 vCPUs (Intel Xeon)."]}